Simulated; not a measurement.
{"formula": "Zr5ZnSn3", "space_group": "P6_3/mcm", "property": "plasma frequency and Fermi velocity", "method": {"name": "r²SCAN", "program": "The DFT code and BoltzTraP2 26.3.1", "known_error": "In our tests on 28 metals, its plasma frequencies missed the measured ones by 13% in the median and were mostly too high, most of all in the magnets Fe and FeSn, at 1.7 and 2.6 times the measured."}, "notes": ["BoltzTraP2 interpolated the bands from 324 irreducible k-points. The sums over the Fermi surface are at 300 K, without spin–orbit coupling. The plasma frequency is Drude's, unscreened. All electrons are taken to have one mean free path λ, which isn't calculated. Correlations that make electrons heavier are left out."], "structure": {"cell": {"a": 8.674, "c": 5.889}, "sites": [["Zr", "4d", "1/3", "2/3", 0], ["Zr", "6g", 0.2663, 0, 0.25], ["Zn", "2b", 0, 0, 0], ["Sn", "6g", 0.6148, 0, 0.25]], "relaxed_in": "r²SCAN", "starting_structure": "a calculated one from the Materials Project"}, "values": {"plasma_frequency_eV": 2.68, "rms_fermi_velocity_1e5_m_per_s": 3.07, "resistivity_times_mean_free_path_1e-16_ohm_m2": 22.6, "lowest_plasma_frequency_eV": 1.86, "highest_plasma_frequency_eV": 3.82, "resistivity_times_mean_free_path_along_best_axis_1e-16_ohm_m2": 11.8, "resistivity_times_mean_free_path_along_worst_axis_1e-16_ohm_m2": 41.8}, "ground_state": {"method": "r²SCAN", "program": "dft", "energy_above_hull_meV_per_atom": 0, "magnetic_order": "none"}, "notes_on_the_results": {"notes": ["The plasma frequency is 1.86 eV in the ab plane and 3.82 along c, with a root mean square of 2.68. On their own k-mesh, these sums have 0.62 states per eV and atom at the Fermi level.", "The resistivity times λ is 41.8 × 10⁻¹⁶ Ω m² in the ab plane and 11.8 along c, with a harmonic mean of 22.6."]}, "run_times": {"this_property": ["r²SCAN single point with band energies, 7 runs (18 atoms, 175 k-points): from 15 s (bands at 30 k-points) to 41 s (bands at 320 k-points) on 16 vCPUs (AMD EPYC), summing to 3.5 min.", "BoltzTraP2, band interpolation and Boltzmann transport, 4 runs (18 atoms, 10 bands): from 2 s (60 irreducible k-points) to 3 s (324 irreducible k-points) on 4 vCPUs (AMD EPYC), summing to 10 s.", "Together these used 56 vCPU-minutes."]}}